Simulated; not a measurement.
{"formula": "Rb2AgHCl6", "space_group": "P2_1/c", "property": "band gap", "method": {"name": "HSE06, without phonons or spin–orbit coupling, but for the values that name the coupling", "program": "dft", "known_error": "In our one test on a compound with trivalent Cu, Ag or Au, the mixed-valent AgO, HSE06's gap was a few tenths of an eV narrower than the measured one, though it often overstates other metals' gaps between d levels."}, "notes": ["Coordinates of k are in the reciprocal axes of the conventional cell."], "values": {"band_gap_eV": 1.98, "gap_type": "direct", "valence_top_at": "Γ", "conduction_bottom_at": "Γ", "least_direct_gap_eV": 1.98, "band_gap_with_spin_orbit_eV": 1.97}, "structure": {"cell": {"a": 6.675, "b": 7.378, "c": 12.393, "beta": 120.77}, "sites": [["Rb", "4e", 0.2637, 0.0783, 0.7397], ["Ag", "2a", 0, 0, 0], ["H", "2d", 0.5, 0, 0.5], ["Cl", "4e", 0.1849, 0.5515, 0.7147], ["Cl", "4e", 0.3172, 0.6251, 0.0087], ["Cl", "4e", 0.3185, 0.1608, 0.0278]], "relaxed_in": "r²SCAN+rVV10", "starting_structure": "a calculated one from the Alexandria database"}, "ground_state": {"method": "r²SCAN+rVV10", "program": "dft", "energy_above_hull_meV_per_atom": 39, "band_gap_eV": 1.3, "magnetic_order": "none"}, "notes_on_the_results": {"notes": ["The valence bands are as high at the zone-boundary point k = (0, 0, 0.5), to within 0.01 eV.", "The gap with spin–orbit coupling is HSE06's, less the 0.01 eV that the coupling takes from the gap in r²SCAN on this structure.", "In hindsight, the test on AgO probably shows no error of HSE06's."]}, "run_times": {"this_property": ["HSE06 single point with band energies (20 atoms, 36 k-points, bands at 7 k-points): 35 s on 32 vCPUs (Intel Xeon).", "r²SCAN single point (20 atoms, 24 k-points): 28 s on 4 vCPUs (Intel Xeon).", "r²SCAN single point (20 atoms, 72 k-points): 17 s on 16 vCPUs (Intel Xeon).", "r²SCAN single point with band energies, 3 runs (20 atoms, 24 k-points): from 15 s (bands at 25 k-points) to 21 s (bands at 51 k-points) on 16 vCPUs (Intel Xeon), summing to 53 s.", "r²SCAN+SOC single point with band energies (20 atoms, 24 k-points, with a search for the band edges over many further k-points): 33 s on 16 vCPUs (Intel Xeon).", "Together these used 48 vCPU-minutes.", "Of these, the runs added for a study of the band edges with spin–orbit coupling (methods run: r²SCAN, r²SCAN+SOC) used 29 vCPU-minutes.", "A calculation may also rest on runs that weren't added for it."]}}